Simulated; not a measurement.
{"formula": "K2PbBi2O6", "space_group": "C2/m", "property": "relaxed structure and formation energy", "method": {"name": "r²SCAN", "program": "dft", "known_error": "On oxides and halides in our tests, it missed measured formation enthalpies by 0.07 eV per atom and volumes by 1% on average. Its competing phases and elements may have used any of our builds. Put on one zero, their energies agreed within 0.13 meV per atom in nine of ten, but about one magnetic run in fifty ended in another state."}, "notes": ["A learned potential took the relaxation's first steps, and DFT finished it. No distortion of lower symmetry was looked for, except any that an order of spins or orbitals brings, so the crystal may be unstable against one.", "The values with spin–orbit coupling rest on a further run, with no atom moved. All the others leave it out. In our tests on four compounds of Pb, formation energies lay 0.12 eV per atom below measured enthalpies on average without the coupling, and 0.03 below with it.", "The hull is built from a list of measured and predicted phases of these elements, in the same method. Most of those were relaxed by a learned potential and then loosely by DFT, which in a few left the potential's cell as it was.", "Without spin–orbit coupling, which lowers free atoms of Tl, Pb, Bi and Po, the cohesive energy is too high.", "A label such as O1 counts that element's sites, in the structure's order.", "The formation energy is relative to bcc K, fcc Pb, rhombohedral Bi and O₂ molecules.", "Our list of phases has no other structure of this formula, so none was compared.", "The gap in r²SCAN is typically 20 to 30% too narrow, by our tests.", "With spin–orbit coupling a gap in r²SCAN is usually too narrow, so it needn't be nearer the real one than the gap without."], "structure": {"cell": {"a": 6.212, "b": 10.482, "c": 6.633, "beta": 106.47}, "sites": [["K", "4g", 0, 0.1691, 0], ["Pb", "2c", 0, 0, 0.5], ["Bi", "4h", 0, 0.3306, 0.5], ["O", "4i", 0.2033, 0, 0.3017], ["O", "8j", 0.207, 0.1726, 0.6779]], "relaxed_in": "r²SCAN", "before_relaxation": {"source": "a calculated one from the Alexandria database", "space_group": "C2/m", "cell": {"a": 6.216, "b": 10.585, "c": 6.729, "beta": 106.91}, "sites": [["K", "4g", 0, 0.1673, 0], ["Pb", "2c", 0, 0, 0.5], ["Bi", "4h", 0, 0.3322, 0.5], ["O", "4i", 0.2226, 0, 0.3085], ["O", "8j", 0.2104, 0.1674, 0.6815]]}}, "values": {"formation_energy_eV_per_atom": -1.291, "energy_above_hull_meV_per_atom": 84, "cohesive_energy_eV_per_atom": 3.67, "band_gap_eV": 1.88, "gap_is_direct": true, "least_direct_gap_eV": 1.88, "density_g_per_cm3": 6.41, "volume_Å3_per_atom": 18.82, "magnetic_order": "none", "formation_energy_with_spin_orbit_eV_per_atom": -1.188, "band_gap_with_spin_orbit_eV": 1.65, "least_direct_gap_with_spin_orbit_eV": 1.65, "dimensions_of_bonding": 3, "is_polar": false, "nearest_neighbours_Å": {"Pb–O": 2.07, "Bi–O": 2.22, "K–O": 2.7}, "neighbours": {"K": "6 O (2 at 2.70, 2 at 2.79 and 2 at 2.90 Å)", "Pb": "6 O (2 at 2.07 and 4 at 2.34 Å, the nearest two 180° apart)", "Bi": "6 O (2 at 2.22, 2 at 2.43 and 2 at 2.63 Å) [BiO₆ octahedron, uneven bonds, angles 75 to 106°]", "O1": "1 Pb at 2.07 Å, 2 Bi at 2.63 Å and 2 K at 2.70 Å", "O2": "2 Bi at 2.22 and 2.43 Å, 1 Pb at 2.34 Å and 2 K at 2.79 and 2.90 Å"}, "shortest_distances_of_other_pairs_Å": {"Pb–Bi": 3.47, "Bi–Bi": 3.54, "K–K": 3.54, "K–Bi": 3.72, "K–Pb": 3.76}, "lowest_mixture_of_other_formulas": [{"formula": "KBiO2", "space_group": "C2/c", "share_of_atoms": 0.364, "formation_energy_eV_per_atom": -1.496, "structure_is_from": "the Materials Project"}, {"formula": "K2Pb3O7", "space_group": "Pnma", "share_of_atoms": 0.364, "formation_energy_eV_per_atom": -1.245, "structure_is_by_analogy": true}, {"formula": "KBi3O5", "space_group": "P2_1/c", "share_of_atoms": 0.273, "formation_energy_eV_per_atom": -1.387, "structure_is_by_analogy": true}], "energy_above_that_mixture_meV_per_atom": 84}, "notes_on_the_results": {"notes": ["Through its 6 O, Pb shares edges with 6 Bi. Through its 6 O, Bi shares edges with 3 Pb and 3 Bi. That count leaves out K.", "No moments survive from a start with parallel spins.", "The band gap is direct, at the zone-boundary point k = (0, 0, 0.5). Here k is in the reciprocal axes of the conventional cell."]}, "run_times": {"relaxation_and_ground_state": ["The learned potential PET-MAD, first guess at the structure, which DFT may not use (11 atoms): 11 s on 4 vCPUs (Intel Xeon).", "r²SCAN single point, 3 runs (11 atoms): from 8 s (30 k-points) to 22 s (192 k-points) on 4 vCPUs (Intel Xeon), summing to 47 s.", "r²SCAN relaxation (11 atoms, 45 k-points, 7 steps): 16 s on 4 vCPUs (Intel Xeon).", "r²SCAN single point with band energies, 2 runs (11 atoms, 45 k-points): 11 s (bands at 11 k-points) and 20 s (bands at 85 k-points) on 4 vCPUs (Intel Xeon).", "r²SCAN+SOC single point with band energies, 2 runs (11 atoms, 30 k-points): 10 s (bands at 9 k-points) and 18 s (with a search for the band edges over many further k-points) on 16 vCPUs (Intel Xeon).", "Together these used 14 vCPU-minutes."]}}